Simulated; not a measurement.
{"formula": "Ba3Ta2O8", "space_group": "R-3m", "property": "orbital make-up of the electronic states", "method": {"name": "r²SCAN, with Löwdin's projections of the states", "program": "our DFT code", "known_error": "In our tests on 61 crystals, our DFT code and VASP agreed within 0.05 eV on a centre and 1 point on a share nine times in ten, but another choice of orbitals often changes a share by 10 to 60% of itself, and typically moves a centre by 0.1 eV, or by 0.3 for an early metal's d and 0.7 for a metal's p."}, "notes": ["Our DFT code projects the states on free atoms' orbitals, made orthogonal by Löwdin's method, and our own script averages over energy, so counts and shares are approximate.", "A shell's centre is the mean energy of the middle 80% of its filled states, over all its element's atoms, and its marks are the means around their 10% and 90% points. Its count includes its share of the bonds, so a formally empty shell has one too.", "What a shell has below the lowest energy that is counted, as in the 2s bands of N, O and F, is left out, so its count can be short.", "Energies are from the valence-band top, and states are counted down to −12 eV, or −17 for Ba 5p. A shell may have gaps between its marks, so its centre is a mean and needn't be a level. Weight in a distant band can pull a mark far out, and the centre too.", "The shares of the highest filled and the lowest empty state are means over any states that are degenerate with them. Those within 0.3 eV can differ, since a flatter band nearby can outweigh that state.", "The empty d shell of Ba is projected on for the shares, and not for the counts.", "The d shell of Ba is wide enough to take in part of the neighbours' states, so its weight in the filled states can be too high.", "These states are calculated without spin–orbit coupling, which would split Ba 5p and Ta 5d.", "The remaining notes are on the crystal's structure and ground state.", "In a wide-gap oxide of Ti, V, Nb, Ta, Mo or W, the gap in r²SCAN is typically 0 to 15% below the measured edge of absorption, by our tests."], "caution": "Some of these results are doubtful; see the notes after them.", "structure": {"cell": {"a": 6.073, "c": 21.344}, "sites": [["Ba", "3a", 0, 0, 0], ["Ba", "6c", 0, 0, 0.199], ["Ta", "6c", 0, 0, 0.4055], ["O", "6c", 0, 0, 0.3193], ["O", "18h", 0.1662, 0.8338, 0.5656]], "relaxed_in": "r²SCAN", "starting_structure": "a calculated one, made by putting other elements into a structure from the Materials Project or the Crystallography Open Database and relaxing it with the learned potential PET-OMat"}, "values": {"filled_shells": {"Ba 5p": {"electrons_per_atom": 6.0, "centre_eV": -10.0, "lower_mark_eV": -10.4, "upper_mark_eV": -9.2}, "Ta 5d": {"electrons_per_atom": 2.6, "centre_eV": -2.31, "lower_mark_eV": -2.8, "upper_mark_eV": -1.8}, "O 2p": {"electrons_per_atom": 5.0, "centre_eV": -1.29, "lower_mark_eV": -2.6, "upper_mark_eV": -0.2}}, "shares_within_0.3_eV_of_the_valence_band_top_percent": {"O 2p": 96, "Ba 5d": 1, "the rest": 3}, "shares_within_0.3_eV_of_the_conduction_band_bottom_percent": {"Ba 5d": 17, "O 2p": 4, "Ta 5d": 1, "the rest": 78}, "shares_of_the_highest_filled_state_percent": {"O 2p": 98, "Ba 5d": 1, "the rest": 2}, "shares_of_the_lowest_empty_state_percent": {"Ba 5d": 15, "O 2p": 2, "the rest": 82}}, "ground_state": {"method": "r²SCAN", "program": "our DFT code", "energy_above_hull_meV_per_atom": 51, "magnetic_order": "none"}, "notes_on_the_results": {"notes": ["The highest energy at which Ba 5p holds most of the states is −9.71 eV, and the next band begins 6.70 eV above that.", "The rest of the states lies in shells that aren't named, such as most elements' outer s, or in no orbital, as between the atoms. At the conduction-band bottom it is so large that the named shells are a poor description. Most metals' empty p shells aren't projected on, so their neighbours' counts and shares take in part of that weight."]}, "run_times": {"this_property": ["Our DFT code, r²SCAN single point with density of states, 2 runs (13 atoms, 5×5×5 k-mesh, 11×11×11 k-mesh for the density of states): 16 to 17 s each on 16 vCPUs (AMD EPYC).", "Of these, the runs added for the analysis of the shells (methods run: r²SCAN) used 4.3 vCPU-minutes.", "Of these, the runs added for the analysis of the band edges (methods run: r²SCAN) used 4.5 vCPU-minutes.", "A calculation may also rest on runs that weren't added for it."]}}